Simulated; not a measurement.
{"formula": "InTi5Se8", "space_group": "C2/m", "property": "electric field gradients and quadrupole couplings", "method": {"name": "r²SCAN", "program": "dft", "known_error": "In our tests on 74 crystals, none a known magnet or with a U, 83 quadrupole couplings lay typically 10% from the measured ones, but small ones can be far off, and in four salts with nearly degenerate d orbitals Fe's Mössbauer splittings were mostly 1.6 to 3 times too large."}, "notes": ["The gradients are for atoms at rest. Vzz is the tensor's principal value of largest size. A coupling is the size of eQVzz/h, for the isotope's tabulated quadrupole moment Q (Stone, IAEA, INDC(NDS)-0833, 2021). A site's number counts its element's sites in the structure's order.", "Spin–orbit coupling is left out, which can move the gradients at and beside In. In our tests it moved some heavy elements' by next to nothing, and Bi's in Bi₂Se₃ by over half.", "The gradients are those of the magnetic state, whose order, uneven filling of the orbitals or slight distortion can give a site a gradient or an asymmetry that the structure's symmetry forbids. Where it makes a site's atoms differ, the largest is given. An NQR line leaves out the hyperfine field of that order, which would split it.", "The remaining notes are on the crystal's structure and ground state.", "Without a U, r²SCAN can turn an insulating sulfide or selenide with moments into a metal, as r²SCAN did GaV₄S₈ in our tests, though most such metals had no gap in HSE06 either.", "r²SCAN can give a metal moments that are too large, or that the real one lacks, and can choose the wrong order."], "caution": "The crystal's structure or ground state is in some doubt; see the notes after the results.", "values": {"sites": {"In": {"Vzz_1e21_V_per_m2": 1.86, "asymmetry": 0.09, "Vzz_axis": "at 88° to its shortest bond (to Se)", "isotope": "115In", "quadrupole_coupling_size_MHz": 34.7, "highest_NQR_line_MHz": 5.78}, "Ti1": {"Vzz_1e21_V_per_m2": -3.1, "asymmetry": 0.14, "isotope": "49Ti", "quadrupole_coupling_size_MHz": 18.5, "highest_NQR_line_MHz": 3.96}, "Ti2": {"Vzz_1e21_V_per_m2": -2.06, "asymmetry": 0.51, "isotope": "49Ti", "quadrupole_coupling_size_MHz": 12.3, "highest_NQR_line_MHz": 2.56}, "Ti3": {"Vzz_1e21_V_per_m2": -2.56, "asymmetry": 0.16, "isotope": "49Ti", "quadrupole_coupling_size_MHz": 15.3, "highest_NQR_line_MHz": 3.27}, "Se1": {"Vzz_1e21_V_per_m2": 4.96, "asymmetry": 0.67}, "Se2": {"Vzz_1e21_V_per_m2": -4.77, "asymmetry": 0.55}, "Se3": {"Vzz_1e21_V_per_m2": -1.36, "asymmetry": 0.65}, "Se4": {"Vzz_1e21_V_per_m2": 3.15, "asymmetry": 0.41}}}, "structure": {"cell": {"a": 18.861, "b": 3.616, "c": 9.157, "beta": 103.98}, "sites": [["In", "2a", 0, 0, 0], ["Ti", "2d", 0, 0.5, 0.5], ["Ti", "4i", 0.1503, 0, 0.4886], ["Ti", "4i", 0.2094, 0, 0.8522], ["Se", "4i", 0.0733, 0, 0.6745], ["Se", "4i", 0.2609, 0, 0.3425], ["Se", "4i", 0.3394, 0, 1.0019], ["Se", "4i", 0.4147, 0, 0.6846]], "relaxed_in": "r²SCAN", "starting_structure": "a calculated one, made by putting other elements into a structure from the Materials Project or the Crystallography Open Database and relaxing it with the learned potential PET-OMat"}, "ground_state": {"method": "r²SCAN", "program": "dft", "energy_above_hull_meV_per_atom": 11, "magnetic_order": "ferromagnetic", "kind_of_order_is_decided_in_this_method": false}, "notes_on_the_results": {"notes": ["By Löwdin's projections, In's p orbital along the axis of Vzz holds 0.28 electrons, and the two across it 0.33 each on average. These counts move charge from anions to cations, so they compare only between sites with like neighbours, and to about 0.03 electron. In our tests an imbalance of under 0.2 electron followed the gradient poorly.", "At Ti1, Ti2, Ti3, Se1, Se2, Se3 and Se4, a coarser mesh of k-points may change the gradient by up to a quarter, or by 0.04 × 10²¹ V/m² where it is small.", "The remaining notes are on the crystal's structure and ground state.", "The magnetic order is undecided, since the lowest states are too close to rank with confidence."]}, "run_times": {"this_property": ["r²SCAN single point with electric field gradients, 2 runs (14 atoms, spin-polarised): 68 s (360 k-points) and 2.7 min (648 k-points) on 16 vCPUs (AMD EPYC).", "r²SCAN single point (14 atoms, 480 k-points, spin-polarised): 2.1 min on 16 vCPUs (AMD EPYC).", "Together these used 95 vCPU-minutes."]}}